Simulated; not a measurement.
{"formula": "Cr4Zr3NbF24", "space_group": "Pm", "property": "Bader charges", "method": {"name": "r²SCAN+U (U = 1 eV on Cr), with Bader's analysis of the density", "program": "our DFT code", "known_error": "In our tests on over 100 crystals, our DFT code's and VASP's mean charges of an element differed by 0.01 e in the median, and by about 0.3 e at most, in perchlorates, where our DFT code's match a calculation with all the electrons."}, "notes": ["Sites are numbered by element in the order of the structure's list, and are given only where an element's atoms differ by 0.05 e or more.", "A Bader charge is not an oxidation state: in a salt it's usually smaller, and in an alloy it also counts how the atoms share the space.", "Our own script averages the atoms' charges, and gives any maximum of the density on a bond between two like atoms of a non-metal or metalloid to those atoms.", "The remaining notes are on the crystal's structure and ground state.", "r²SCAN+U can choose the wrong magnetic order, or give one to a crystal that really has none."], "caution": "The crystal's structure or ground state is in some doubt; see the notes after the results.", "structure": {"cell": {"a": 5.832, "b": 8.054, "c": 11.635, "beta": 90.07}, "sites": [["Cr", "1a", 0, 0, 0], ["Cr", "1a", 0.0078, 0, 0.4993], ["Cr", "1b", 0.4998, 0.5, 0.2488], ["Cr", "1b", 0.5097, 0.5, 0.7526], ["Zr", "1a", 0.4786, 0, 0.2453], ["Zr", "1a", 0.5298, 0, 0.7526], ["Zr", "1b", 0.0296, 0.5, 0.4993], ["Nb", "1b", 0.9793, 0.5, 0.0044], ["F", "1a", 0.1925, 0, 0.1423], ["F", "1a", 0.2543, 0, 0.3805], ["F", "1a", 0.2715, 0, 0.6438], ["F", "1a", 0.3316, 0, 0.8894], ["F", "1a", 0.7396, 0, 0.3531], ["F", "1a", 0.6697, 0, 0.1067], ["F", "1a", 0.7574, 0, 0.6175], ["F", "1a", 0.8137, 0, 0.856], ["F", "1b", 0.1581, 0.5, 0.1429], ["F", "1b", 0.2053, 0.5, 0.8837], ["F", "1b", 0.3016, 0.5, 0.3882], ["F", "1b", 0.2715, 0.5, 0.6278], ["F", "1b", 0.7025, 0.5, 0.1112], ["F", "1b", 0.7437, 0.5, 0.8775], ["F", "1b", 0.8162, 0.5, 0.3676], ["F", "1b", 0.7839, 0.5, 0.6149], ["F", "2c", 0.0245, 0.2487, 0.5003], ["F", "2c", 0.4812, 0.2521, 0.2466], ["F", "2c", 0.5246, 0.252, 0.7514], ["F", "2c", 0.9824, 0.2489, 0.0026]], "relaxed_in": "r²SCAN+U (U = 1 eV on Cr)", "starting_structure": "a calculated one from the Materials Project"}, "values": {"mean_charges_e": {"Cr": 1.67, "Zr": 2.89, "Nb": 2.73, "F": -0.75}, "charges_of_unlike_sites_e": {"F1": -0.77, "F2": -0.76, "F3": -0.75, "F4": -0.75, "F5": -0.76, "F6": -0.75, "F7": -0.77, "F8": -0.76, "F9": -0.71, "F10": -0.72, "F11": -0.76, "F12": -0.77, "F13": -0.75, "F14": -0.75, "F15": -0.76, "F16": -0.75, "F17": -0.76, "F18": -0.76, "F19": -0.76, "F20": -0.75}, "mean_basin_volumes_Å3": {"Cr": 10.5, "Zr": 9.9, "Nb": 10.7, "F": 16.7}}, "ground_state": {"method": "r²SCAN+U", "program": "our DFT code", "energy_above_hull_meV_per_atom": 43, "magnetic_order": "antiferromagnetic"}, "notes_on_the_results": {"notes": ["The basins leave out 12% of the cell, where the density is under 0.001 electrons per bohr³.", "The remaining notes are on the crystal's structure and ground state.", "The lowest calculated mixture of competing phases rests on the fitted energy of Cr, with which that metal's compounds are usually off by 0.1 eV for each of its atoms, and seldom by over 0.3. Alloys and other metal-rich compounds of Cr are left out in r²SCAN+U, and one of them might lower the mixture.", "The crystal has moments on Nb, which has no U, and in our tests on such compounds the gap in r²SCAN+U was typically a third of HSE06's."]}, "run_times": {"this_property": ["Our DFT code, r²SCAN+U single point with Bader charges (64 atoms, 48 k-points, spin-polarised): 9.4 min on 16 vCPUs (AMD EPYC)."]}}